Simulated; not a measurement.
{"formula": "HfTa2Nb", "space_group": "Immm", "property": "plasma frequency and Fermi velocity", "method": {"name": "r²SCAN", "program": "The DFT code and BoltzTraP2 26.3.1", "known_error": "In our tests on 28 metals, its plasma frequencies missed the measured ones by 13% in the median and were mostly too high, most of all in the magnets Fe and FeSn, at 1.7 and 2.6 times the measured."}, "notes": ["BoltzTraP2 interpolated the bands from 3112 irreducible k-points. The sums over the Fermi surface are at 300 K, without spin–orbit coupling. The plasma frequency is Drude's, unscreened. All electrons are taken to have one mean free path λ, which isn't calculated. Correlations that make electrons heavier are left out."], "values": {"plasma_frequency_eV": 6.11, "rms_fermi_velocity_1e5_m_per_s": 4.37, "resistivity_times_mean_free_path_1e-16_ohm_m2": 6.2, "lowest_plasma_frequency_eV": 5.5, "highest_plasma_frequency_eV": 7.06, "resistivity_times_mean_free_path_along_best_axis_1e-16_ohm_m2": 4.46, "resistivity_times_mean_free_path_along_worst_axis_1e-16_ohm_m2": 7.9}, "structure": {"cell": {"a": 3.354, "b": 4.805, "c": 9.402}, "sites": [["Hf", "2a", 0, 0, 0], ["Ta", "4j", 0.5, 0, 0.2633], ["Nb", "2c", 0.5, 0.5, 0]], "relaxed_in": "r²SCAN", "starting_structure": "a calculated one from the Alexandria database"}, "ground_state": {"method": "r²SCAN", "program": "dft", "energy_above_hull_meV_per_atom": 74, "magnetic_order": "none"}, "notes_on_the_results": {"notes": ["The plasma frequency is 7.06 eV along a, 5.63 along b and 5.50 along c, with a root mean square of 6.11. On their own k-mesh, these sums have 1.41 states per eV and atom at the Fermi level.", "The resistivity times λ is 4.46 × 10⁻¹⁶ Ω m² along a, 7.51 along b and 7.90 along c, with a harmonic mean of 6.20."]}, "run_times": {"this_property": ["r²SCAN single point with band energies, 5 runs (4 atoms, 640 k-points): from 12 s (bands at 171 k-points) to 21 s (bands at 320 k-points) on 4 vCPUs (AMD EPYC), summing to 76 s.", "r²SCAN single point with band energies, 3 runs (4 atoms, 640 k-points): from 13 s to 15 s (both of those: bands at 1,556 k-points) on 16 vCPUs (AMD EPYC), summing to 43 s.", "BoltzTraP2, band interpolation and Boltzmann transport, 4 runs (4 atoms, 6 bands): from 6 s (171 irreducible k-points) to 70 s (3,112 irreducible k-points) on 4 vCPUs (AMD EPYC), summing to 97 s.", "Together these used 23 vCPU-minutes."]}}